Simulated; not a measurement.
{"formula": "MgSe", "space_group": "Fm-3m", "property": "point defect", "of": {"defect": "F on Se's site"}, "method": {"name": "r²SCAN supercell at one k-point, searched from several starting structures in PBEsol, corrected for its size, and set against HSE06's band edges", "program": "VASP 6.6.1, with our DFT code for the band edges and the permittivity, and pydefect 0.10.1 for the correction", "known_error": "Twenty donors' levels were 0.15 eV from measured ones on average, but the seven deeper than 0.1 eV were 0.4 off and the worst 1.4; formation energies were 0.5 eV off for Schottky and Frenkel pairs, nearly all in halides, and a like calculation of neutral oxygen vacancies was 0.8 eV off."}, "notes": ["Charges from +1 to −1 were calculated, in a supercell of 54 atoms whose images lie 11.6 Å apart. There, at one mean-value k-point, away from Γ, VASP relaxed eight defect structures with PBEsol, and then, with r²SCAN, the best at each charge that the defect held. A relaxation stops, often at its first step in the second functional, once it is predicted to gain under 4 meV more in the first or 8 meV in the second, and that gain is counted. One that runs out of steps may have up to 50 meV left. The size correction (after Kumagai and Oba) uses a static permittivity of 17.2.", "Aligned by the mean electrostatic potential, HSE06's valence-band top lies 0.32 eV below r²SCAN's, and its conduction-band bottom 0.11 eV below r²SCAN's, whose gap is 2.44 eV with the supercell's settings. Unless it is said below, a deep level stays put while those edges move, so its depth changes by that edge's shift.", "The remaining notes are on the crystal's structure and ground state.", "A real form can lie above another if it is made at high pressure or temperature. DFT can also misrank two forms, as r²SCAN puts rutile above anatase, and hcp Co above bcc.", "The gap in r²SCAN is typically 20 to 30% too narrow, by our tests."], "caution": "Some of these results are doubtful; see the notes after them.", "structure": {"cell": {"a": 5.473}, "sites": [["Mg", "4a", 0, 0, 0], ["Se", "4b", 0.5, 0.5, 0.5]], "relaxed_in": "r²SCAN", "starting_structure": "a measured one from the Crystallography Open Database"}, "values": {"host_band_gap_eV": 2.66, "stable_charges": [1, 0], "transition_levels": [{"charges": "+1/0", "above_valence_band_eV": 2.64, "below_conduction_band_eV": 0.01, "kind": "shallow donor"}], "formation_energy_with_fermi_level_at_valence_band_top_eV": {"+1": -0.91, "0": 1.73, "-1": 4.98}, "formation_energy_with_fermi_level_in_mid_gap_eV": 0.42, "growth_for_these_energies": {"favours_the_defect": "most", "chemical_potentials_from_elements_at_0_K_eV": {"F": -5.75, "Se": -2.92}, "in_equilibrium_with": ["elemental Mg", "solid MgF₂ from the Materials Project"]}}, "ground_state": {"method": "r²SCAN", "program": "our DFT code", "energy_above_hull_meV_per_atom": 11, "magnetic_order": "none"}, "notes_on_the_results": {"notes": ["The level (+1/0) is shallow: no deeper state of its electron was found by a search that began in PBEsol, and a hydrogen-like model with a calculated band mass of 0.3 free-electron masses binds it by roughly 0.014 eV. No negative state was found to be stable in the gap (though the crossing (+1/−1) lies only 0.29 eV inside the conduction band).", "At a charge of +1, it has 3 Mg at 2.05 to 2.72 Å, where Se had 6 Mg at 2.74 Å (of which 3 Mg are now 3.27 to 3.60 Å away), and lies 0.8 Å off the site.", "At a charge of −1 it or the atoms near it can rearrange, but the best such structure that was found misses being stable by 0.60 eV where it comes nearest: it has 3 Mg at 2.04 to 2.08 Å, where Se had 6 Mg at 2.74 Å (of which 3 Mg are now 3.35 to 3.42 Å away), and lies 1.2 Å off the site.", "F₂ is taken as no richer than at 1000 K and 1 bar, and all else is at 0 K. With the Fermi level less than 0.91 eV above the valence-band top its energy is below zero, so it would form until it had pushed the Fermi level back.", "Only the nearest neighbours are listed, so longer bonds may be left out. HSE06 often makes so wide a gap too narrow, by a few tenths of an eV or, in the widest, by over 2 eV, so levels may lie further from one edge or both than is given, and one just inside the true gap may be missed. The edges' error also passes into the formation energies of charged states, and of those with a shallow or localised carrier.", "The remaining notes are on the crystal's structure and ground state.", "The crystal lies 11 meV per atom above another structure of this formula, one from the Materials Project in space group P6_3mc."]}, "run_times": {"this_property": ["Our DFT code, r²SCAN single point (2 atoms, 6×6×6 k-mesh): 4 s on 4 vCPUs (AMD EPYC).", "Our DFT code, HSE06 single point with band energies (2 atoms, 6×6×6 k-mesh, bands at 1 k-point): 6 s on 16 vCPUs (AMD EPYC).", "Our DFT code, r²SCAN single point with band energies (2 atoms, 432 k-points, bands at 4 k-points): 6 s on 4 vCPUs (AMD EPYC).", "Our DFT code, r²SCAN DFPT Γ-point phonons, permittivity and Born charges with their ground state (2 atoms, 6×6×6 k-mesh, further k-points of its own for the field's response): 9 s on 4 vCPUs (Intel Xeon).", "pydefect, finite-size charge corrections, 8 runs: 2 to 4 s each on 4 vCPUs (AMD EPYC), summing to 27 s.", "Its runs, timed or not, include those on the perfect crystal, and any on an element, but not those behind its hull of competing phases."]}}